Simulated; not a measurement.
{"material": "amorphous SiO₂/largely crystalline HfO₂ with an oxide layer of 75% Tm and 25% C", "family": "dipole layers between amorphous silica and largely crystalline hafnia", "design": {"dopant": "Tm", "codopant": "C", "share": 25}, "added_cations_1e14_per_cm2": {"C": 1.81, "Tm": 5.44}, "method": "Learned potentials made this structure. NEP89 quenched the two films, and PET-MAD relaxed them, and then, with every mass set to 25 u, melted the middle of the stack at 5000 K, held it at 3200 K for 4.5 ps, cooled it to 1400 K in 9 ps and then to 100 K, and relaxed it. r²SCAN in our DFT code at 500 eV (PAW, Γ point, dipole correction) then relaxed it for up to 12 steps, towards 0.12 eV/Å. Atoms tagged 0 stayed where the potentials put them, and those tagged 2 moved as one body. The undoped stacks' and crystalline oxides' values were calculated beforehand in our DFT code, with the same PAW files. A threshold shift is the vacuum step of a blank, which is the same stack with a layer of HfO₂, less this stack's. The learned potential is poor for open 4f shells, so it melted Lu in place of Tm, and only the DFT relaxation tells the two apart. There Tm is trivalent, with its 4f electrons held in the core, so their levels are left out of the gap. In trials with C alone, no chain of bonds joined the silica to the hafnia in 12 of 16 cells. The shift of such a cell is that of two separate faces with the oxide between them, and not of a bonded gate stack. About half of the carbon was free CO₂.", "check_against_measurements": "This method missed its check: for six elements, differences between mean shifts were 0.32 V off, where 0.25 was allowed and predicting no change gives 0.44. That supports a large change's direction, and not its size. The other quantities are unchecked. No measured shift was compared for C. No measured shift was compared for Tm.", "limits": "There is no silicon channel, gate metal or fixed charge, and the layer was put at the interface by hand. The potentials have no explicit long-range electrostatics. PET-MAD's energies favour large dipoles more than r²SCAN's do, so it probably exaggerates differences between layers. The slab's free faces can set its gap. The melt's height is fixed by an assumed volume for each oxide, which the added thickness mostly repeats.", "note": "This is one small glass. Its step scatters from glass to glass by 0.6 to 1.2 V, depending on the layer, so only the mean of many is a prediction. A state's shares are as our DFT code divides it among the atoms, and another division would give other shares.", "caution": "Some of these results are doubtful; see the notes after them.", "zero_of_the_shifts": "The blank only adds HfO₂ to HfO₂, which should shift nothing, yet its vacuum step lies 0.26 ± 0.05 V from that of the stack with no layer, for an unknown cause. So the zero of these shifts is unsure by about that much, and those from the blank were mostly more negative than the measured ones.", "threshold_shift_of_all_cells_V": {"mean": -0.318, "standard_error": 0.092, "cells": 124, "mean_from_the_stack_with_no_layer": -0.047}, "r2SCAN": {"vacuum_step_hafnia_less_silica_eV": -0.992, "slab_gap_eV": 4.137, "highest_filled_state_shares": {"O": 0.96, "Si": 0.0, "Hf": 0.04, "C": 0.0, "Tm": 0.0}, "lowest_empty_state_shares": {"O": 0.41, "Si": 0.0, "Hf": 0.54, "C": 0.0, "Tm": 0.04}, "threshold_shift_V": -0.11, "largest_force_left_eV_per_angstrom": 1.197, "dopants": {"C": {"effective_coordination_number": 2.89, "oxygen_bond_angstrom": 1.276, "share_of_its_oxygens_on_Si": 0.17, "share_of_its_oxygens_on_Hf": 0.17}, "Tm": {"effective_coordination_number": 5.73, "oxygen_bond_angstrom": 2.256, "share_of_its_oxygens_on_Si": 0.34, "share_of_its_oxygens_on_Hf": 0.56}}, "Si_O_Si_bridges": 41, "oxygens_on_one_Si": 14, "O_O_bonds": 0}, "structure_from_the_learned_potentials": {"cell_angstrom": [10.5, 10.5, 29.0], "elements": "O Si O Si O O Si Si O Si O Si O O O O Si O O O O Si Si O O O Si O O O O O Si O O O O Si O O O O Si O O Si Si Si O O O Si O O Si O O O O O O Si Si O O O O O Si Si Si Si O O O O O Hf O Hf O Hf O O O O Hf O O O Hf O O O Hf Hf O O O O O Hf O O O Hf O O O O O Hf Hf Hf Hf Hf Hf O O Hf O O O O Hf Hf O Hf O O Hf O Hf O O O O Hf Hf Hf O O O O O C O O Tm C Tm O O O O O O O O Tm O Tm Tm O Tm", "tags": "110001111000001110101000011001101010100010010100000011001001111111111100121211121111221212211211111221221222122112122122212212122222111122121211111111111111111111111", "positions_angstrom": [[1.624, 3.647, 14.028], [7.437, 3.726, 10.767], [5.775, 4.204, 5.495], [0.482, 7.724, 6.139], [7.397, 4.171, 7.505], [3.052, 3.576, 9.791], [5.394, 0.041, 10.771], [2.737, 7.554, 12.827], [6.908, 6.782, 13.292], [7.151, 4.893, 6.058], [1.87, 5.605, 8.374], [2.647, 4.184, 8.384], [4.549, 8.046, 6.397], [10.038, 4.964, 7.37], [7.064, 2.644, 9.612], [5.217, 6.649, 10.975], [6.297, 6.544, 9.82], [0.224, 9.252, 5.594], [7.49, 7.711, 9.745], [6.677, 8.81, 7.509], [6.615, 3.493, 12.168], [1.114, 0.074, 6.047], [10.056, 5.0, 5.739], [2.691, 8.866, 8.3], [0.391, 0.531, 7.415], [9.061, 3.728, 11.028], [3.395, 2.513, 10.934], [0.072, 7.45, 7.714], [1.223, 1.496, 5.266], [10.175, 5.888, 9.865], [3.148, 1.065, 13.722], [8.544, 4.627, 5.234], [2.719, 8.957, 9.972], [0.797, 4.043, 5.258], [4.18, 8.021, 13.378], [3.434, 2.932, 5.55], [6.638, 10.202, 9.739], [5.918, 7.465, 7.028], [4.088, 4.281, 7.649], [10.306, 6.548, 5.257], [1.989, 1.697, 11.08], [8.363, 1.619, 7.6], [0.286, 5.98, 8.395], [3.522, 3.557, 12.204], [2.669, 10.062, 6.1], [8.438, 6.325, 13.639], [9.507, 0.617, 8.222], [7.537, 9.067, 8.855], [5.611, 6.534, 8.32], [2.092, 7.518, 6.087], [8.942, 9.605, 8.327], [4.738, 3.371, 6.453], [10.066, 1.211, 9.656], [10.498, 0.685, 12.129], [7.131, 2.637, 7.99], [1.788, 3.089, 7.512], [9.329, 6.004, 12.324], [5.706, 2.26, 7.223], [6.842, 6.506, 6.091], [2.66, 7.515, 17.688], [4.138, 9.629, 10.317], [0.764, 0.753, 10.62], [4.249, 7.145, 17.607], [9.083, 7.61, 14.361], [1.524, 7.967, 13.833], [2.488, 7.868, 11.196], [9.194, 1.892, 13.417], [1.379, 9.868, 10.181], [2.176, 4.418, 12.77], [10.007, 5.04, 11.233], [1.808, 2.898, 5.875], [3.081, 8.616, 6.734], [10.427, 10.369, 14.984], [2.026, 8.977, 23.761], [7.364, 0.288, 17.906], [5.526, 8.975, 23.757], [5.622, 10.338, 20.099], [0.015, 5.866, 18.469], [8.959, 0.265, 20.103], [3.777, 2.577, 23.324], [9.137, 5.4, 20.054], [8.596, 3.881, 16.128], [2.136, 2.085, 19.263], [10.452, 1.007, 17.945], [3.779, 4.047, 21.933], [7.279, 4.046, 21.942], [3.702, 0.773, 19.476], [2.035, 6.534, 23.706], [0.34, 7.871, 19.184], [0.276, 4.05, 21.945], [7.276, 2.573, 23.328], [2.3, 9.83, 20.055], [9.332, 9.14, 16.833], [9.026, 6.533, 23.713], [2.437, 7.787, 19.662], [9.322, 9.203, 18.804], [7.648, 8.259, 18.934], [7.118, 5.181, 10.161], [6.736, 3.939, 17.288], [2.03, 3.726, 23.753], [7.28, 1.32, 21.742], [4.954, 3.88, 16.342], [3.785, 6.575, 21.747], [0.269, 1.324, 21.747], [3.225, 3.415, 17.313], [5.529, 5.164, 22.23], [0.274, 9.295, 21.948], [7.279, 6.573, 21.751], [8.427, 4.99, 14.564], [3.775, 9.295, 21.941], [9.024, 3.724, 23.761], [7.458, 4.774, 19.163], [1.399, 2.445, 17.3], [3.778, 7.826, 23.334], [8.804, 0.484, 16.032], [0.276, 7.828, 23.341], [9.026, 5.165, 22.237], [8.727, 5.338, 17.589], [5.528, 1.281, 23.694], [7.277, 7.825, 23.338], [3.775, 1.32, 21.742], [4.491, 5.55, 17.565], [7.279, 9.292, 21.943], [5.528, 6.531, 23.707], [0.139, 8.2, 15.343], [0.275, 2.577, 23.331], [5.168, 2.337, 19.375], [5.528, 10.409, 22.224], [0.279, 6.576, 21.756], [9.024, 8.976, 23.765], [2.025, 10.412, 22.23], [5.524, 3.723, 23.754], [5.939, 9.196, 18.282], [2.46, 1.451, 15.75], [10.254, 2.605, 15.889], [5.652, 5.003, 20.044], [2.025, 1.285, 23.698], [9.025, 10.413, 22.231], [6.963, 1.391, 19.59], [2.03, 5.166, 22.231], [2.094, 5.68, 19.846], [9.023, 1.282, 23.704], [4.613, 1.96, 15.171], [4.333, 10.43, 17.877], [0.431, 3.871, 18.299], [3.451, 1.49, 14.862], [5.303, 8.0, 16.704], [8.241, 0.748, 11.807], [5.266, 5.355, 12.681], [9.243, 1.11, 12.406], [10.295, 2.105, 19.767], [0.291, 6.706, 16.64], [7.366, 10.264, 14.749], [8.246, 2.922, 19.409], [7.621, 2.224, 15.521], [4.568, 7.781, 19.141], [2.908, 5.875, 12.898], [5.058, 4.782, 14.702], [5.843, 10.34, 12.342], [3.757, 4.228, 19.334], [0.989, 4.544, 11.662], [6.076, 8.719, 13.803], [0.885, 1.649, 14.122], [4.692, 1.572, 10.734], [6.824, 1.586, 13.571]]}, "structure_after_r2SCAN": {"cell_angstrom": [10.5, 10.5, 29.0], "elements": "O Si O Si O O Si Si O Si O Si O O O O Si O O O O Si Si O O O Si O O O O O Si O O O O Si O O O O Si O O Si Si Si O O O Si O O Si O O O O O O Si Si O O O O O Si Si Si Si O O O O O Hf O Hf O Hf O O O O Hf O O O Hf O O O Hf Hf O O O O O Hf O O O Hf O O O O O Hf Hf Hf Hf Hf Hf O O Hf O O O O Hf Hf O Hf O O Hf O Hf O O O O Hf Hf Hf O O O O O C O O Tm C Tm O O O O O O O O Tm O Tm Tm O Tm", "tags": "110001111000001110101000011001101010100010010100000011001001111111111100121211121111221212211211111221221222122112122122212212122222111122121211111111111111111111111", "positions_angstrom": [[1.614, 3.703, 14.062], [7.445, 3.745, 10.742], [5.775, 4.204, 5.495], [0.482, 7.724, 6.139], [7.397, 4.171, 7.505], [3.097, 3.633, 9.803], [5.372, 0.018, 10.763], [2.821, 7.511, 12.698], [6.941, 6.721, 13.266], [7.151, 4.893, 6.058], [1.87, 5.605, 8.374], [2.647, 4.184, 8.384], [4.549, 8.046, 6.397], [10.038, 4.964, 7.37], [7.082, 2.656, 9.601], [5.219, 6.772, 10.932], [6.305, 6.588, 9.804], [0.224, 9.252, 5.594], [7.532, 7.702, 9.716], [6.677, 8.81, 7.509], [6.6, 3.484, 12.106], [1.114, 0.074, 6.047], [10.056, 5.0, 5.739], [2.691, 8.866, 8.3], [0.391, 0.531, 7.415], [9.054, 3.777, 11.044], [3.406, 2.5, 10.901], [0.072, 7.45, 7.714], [1.223, 1.496, 5.266], [10.178, 5.884, 9.854], [3.099, 1.037, 13.378], [8.544, 4.627, 5.234], [2.699, 8.951, 9.947], [0.797, 4.043, 5.258], [4.24, 7.961, 13.31], [3.434, 2.932, 5.55], [6.609, 10.178, 9.723], [5.918, 7.465, 7.028], [4.088, 4.281, 7.649], [10.306, 6.548, 5.257], [1.998, 1.688, 10.927], [8.363, 1.619, 7.6], [0.286, 5.98, 8.395], [3.489, 3.487, 12.216], [2.669, 10.062, 6.1], [8.496, 6.355, 13.595], [9.507, 0.617, 8.222], [7.537, 9.067, 8.855], [5.611, 6.534, 8.32], [2.092, 7.518, 6.087], [8.942, 9.605, 8.327], [4.738, 3.371, 6.453], [10.069, 1.247, 9.619], [10.48, 0.779, 12.05], [7.131, 2.637, 7.99], [1.788, 3.089, 7.512], [9.394, 6.128, 12.266], [5.706, 2.26, 7.223], [6.842, 6.506, 6.091], [3.162, 7.672, 17.315], [4.08, 9.68, 10.301], [0.756, 0.742, 10.566], [4.728, 7.212, 17.209], [9.044, 7.666, 14.362], [1.572, 7.967, 13.61], [2.535, 7.787, 11.082], [9.138, 1.831, 13.407], [1.323, 9.814, 10.189], [2.189, 4.41, 12.768], [10.025, 5.071, 11.236], [1.808, 2.898, 5.875], [3.081, 8.616, 6.734], [10.482, 10.344, 14.613], [2.601, 9.063, 23.494], [7.809, 0.49, 17.589], [6.101, 9.061, 23.49], [6.178, 10.403, 19.812], [0.541, 5.94, 18.191], [9.506, 0.404, 19.83], [4.352, 2.663, 23.056], [9.748, 5.471, 19.802], [8.798, 3.893, 16.014], [2.793, 2.389, 19.153], [11.347, 1.067, 17.947], [4.354, 4.133, 21.666], [7.854, 4.132, 21.675], [4.288, 0.958, 19.246], [2.61, 6.62, 23.439], [0.886, 7.969, 18.922], [0.851, 4.136, 21.678], [7.851, 2.659, 23.061], [2.919, 9.954, 19.781], [9.754, 9.39, 16.654], [9.601, 6.619, 23.446], [2.939, 7.92, 19.285], [9.906, 9.336, 18.592], [8.176, 8.472, 18.664], [7.075, 5.203, 10.177], [7.124, 4.109, 17.239], [2.605, 3.812, 23.486], [7.856, 1.406, 21.475], [5.555, 3.635, 16.041], [4.36, 6.661, 21.48], [0.844, 1.41, 21.48], [3.944, 3.193, 17.102], [6.104, 5.25, 21.963], [0.849, 9.381, 21.681], [7.854, 6.659, 21.484], [8.628, 4.986, 14.448], [4.35, 9.381, 21.674], [9.6, 3.81, 23.494], [7.994, 4.888, 19.001], [2.038, 2.459, 17.173], [4.353, 7.912, 23.067], [8.916, 0.536, 15.744], [0.851, 7.914, 23.074], [9.602, 5.251, 21.97], [9.224, 5.347, 17.36], [6.103, 1.367, 23.426], [7.852, 7.911, 23.07], [4.35, 1.406, 21.475], [4.885, 5.617, 17.247], [7.854, 9.378, 21.676], [6.103, 6.617, 23.44], [0.249, 8.284, 15.091], [0.85, 2.663, 23.064], [5.782, 2.44, 19.22], [6.102, 10.495, 21.957], [0.854, 6.662, 21.489], [9.6, 9.062, 23.498], [2.6, 10.498, 21.963], [6.099, 3.809, 23.487], [6.415, 9.311, 18.007], [2.666, 1.415, 15.464], [10.154, 2.362, 15.808], [6.187, 5.142, 19.816], [2.6, 1.371, 23.431], [9.6, 10.499, 21.964], [7.549, 1.483, 19.358], [2.605, 5.252, 21.964], [2.636, 5.832, 19.498], [9.598, 1.368, 23.437], [4.758, 1.789, 14.691], [4.877, 10.598, 17.608], [1.009, 3.964, 17.912], [3.55, 1.405, 14.487], [5.75, 8.117, 16.269], [8.234, 0.827, 11.665], [5.295, 5.366, 12.561], [9.21, 1.145, 12.326], [10.881, 2.298, 19.575], [0.63, 6.897, 16.436], [7.374, 10.34, 14.611], [8.802, 3.025, 19.153], [7.378, 2.488, 15.32], [5.108, 7.852, 18.734], [2.974, 5.84, 12.808], [5.254, 4.657, 14.517], [5.818, 10.311, 12.315], [4.345, 4.369, 19.03], [0.987, 4.521, 11.672], [6.113, 8.637, 13.926], [0.91, 1.642, 14.01], [4.727, 1.584, 10.722], [6.717, 1.59, 13.384]]}, "notes_on_the_results": {"known_limit": "Where our DFT code holds a lanthanide's 4f shell in the core, it uses pslibrary's PAW files with an added f projector. That projector was set by agreement with VASP, so a repeat in VASP isn't wholly independent. "}, "run_times": ["melt and quench of 2 cells with the learned potential PET-MAD, 64 runs (165 atoms): 2,733 to 6,020 s each on 4 vCPUs (AMD EPYC).", "r²SCAN relaxation in our DFT code, 126 runs (165 atoms): 150 to 1,183 s each on 16 vCPUs (AMD EPYC, Intel Xeon).", "HSE06 single point in our DFT code, 4 runs (165 atoms): 540 to 1,807 s each on 16 vCPUs (AMD EPYC, Intel Xeon)."]}